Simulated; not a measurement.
{"formula": "Zn2MnTe3", "space_group": "P3m1", "property": "electric field gradients and quadrupole couplings", "method": {"name": "r²SCAN+rVV10", "program": "dft", "known_error": "In our tests on 74 crystals, none a known magnet or with a U, 83 quadrupole couplings lay typically 10% from the measured ones, but small ones can be far off, and in four salts with nearly degenerate d orbitals Fe's Mössbauer splittings were mostly 1.6 to 3 times too large."}, "notes": ["The gradients are for atoms at rest. Vzz is the tensor's principal value of largest size. A coupling is the size of eQVzz/h, for the isotope's tabulated quadrupole moment Q (Stone, IAEA, INDC(NDS)-0833, 2021). A site's number counts its element's sites in the structure's order.", "Spin–orbit coupling is left out, which can move the gradients at and beside Te. In our tests it moved some heavy elements' by next to nothing, and Bi's in Bi₂Se₃ by over half.", "The gradients are those of the magnetic state, whose order, uneven filling of the orbitals or slight distortion can give a site a gradient or an asymmetry that the structure's symmetry forbids. Where it makes a site's atoms differ, the largest is given. An NQR line leaves out the hyperfine field of that order, which would split it.", "The remaining notes are on the crystal's structure and ground state.", "A non-collinear magnetic order, of which none was calculated, may be lower.", "Without a U, the gap in r²SCAN+rVV10 of a compound with moments on an open d shell can be several times too narrow.", "With spin–orbit coupling a gap in r²SCAN+rVV10 is usually too narrow, so it needn't be nearer the real one than the gap without.", "r²SCAN+rVV10 can choose the wrong magnetic order, or give one to a crystal that really has none."], "caution": "The crystal's structure or ground state is in some doubt; see the notes after the results.", "structure": {"cell": {"a": 4.329, "c": 10.726}, "sites": [["Zn", "1a", 0, 0, 0], ["Zn", "1b", "1/3", "2/3", 0.3252], ["Mn", "1c", "2/3", "1/3", 0.6604], ["Te", "1a", 0, 0, 0.7537], ["Te", "1b", "1/3", "2/3", 0.0796], ["Te", "1c", "2/3", "1/3", 0.407]], "relaxed_in": "r²SCAN+rVV10", "starting_structure": "a guess, made by putting other elements into another crystal's structure, and relaxing or resizing it with learned potentials"}, "values": {"sites": {"Zn1": {"Vzz_1e21_V_per_m2": 0.45, "asymmetry": 0.04, "isotope": "67Zn", "quadrupole_coupling_size_MHz": 1.33, "highest_NQR_line_MHz": 0.4}, "Zn2": {"Vzz_1e21_V_per_m2": -0.28, "asymmetry": 0.17, "isotope": "67Zn", "quadrupole_coupling_size_MHz": 0.837, "highest_NQR_line_MHz": 0.25}, "Mn": {"Vzz_1e21_V_per_m2": -0.39, "asymmetry": 0.08, "Vzz_axis": "at 46° to its shortest bond (to Te)", "isotope": "55Mn", "quadrupole_coupling_size_MHz": 3.14, "highest_NQR_line_MHz": 0.941}, "Te1": {"Vzz_1e21_V_per_m2": 10.6, "asymmetry": 0.12}, "Te2": {"Vzz_1e21_V_per_m2": -1.21, "asymmetry": 0.56}, "Te3": {"Vzz_1e21_V_per_m2": -8.81, "asymmetry": 0.06}}}, "ground_state": {"method": "r²SCAN+rVV10", "program": "dft", "energy_above_hull_meV_per_atom": 18, "magnetic_order": "antiferromagnetic"}, "notes_on_the_results": {"notes": ["By Löwdin's projections, Mn's d orbitals hold 5.38 electrons, and dxy + dx²−y² − (dxz + dyz)/2 − dz² is 0.00, with z along the axis of Vzz. These counts move charge from anions to cations, so they compare only between sites with like neighbours, and to about 0.03 electron. A positive imbalance makes Vzz more positive, but uneven p orbitals, which aren't counted, often outweigh it.", "The remaining notes are on the crystal's structure and ground state.", "In its magnetic order, a distortion strains the crystal by up to 0.3%, which is averaged out in the structure that is given."]}, "run_times": {"this_property": ["r²SCAN+rVV10 single point with electric field gradients (12 atoms, 120 k-points, spin-polarised): 30 s on 16 vCPUs (AMD EPYC).", "r²SCAN+rVV10 single point (12 atoms, 120 k-points, spin-polarised): 32 s on 16 vCPUs (AMD EPYC).", "Together these used 17 vCPU-minutes."]}}